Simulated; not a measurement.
{"formula": "CsNaZnBr4", "space_group": "P2_1/m", "property": "relaxed structure and formation energy", "method": {"name": "r²SCAN+rVV10", "program": "dft"}, "notes": ["A learned potential took the relaxation's first steps, and DFT finished it. No distortion of lower symmetry was looked for, except any that an order of spins or orbitals brings, so the crystal may be unstable against one.", "The hull is built from a list of measured and predicted phases of these elements, in the same method. Most of those were relaxed by a learned potential and then loosely by DFT, which in a few left the potential's cell as it was.", "A label such as Br1 counts that element's sites, in the structure's order.", "The formation energy is relative to bcc Cs, bcc Na, hcp Zn and solid Br₂.", "Our list of phases has no other structure of this formula, so none was compared.", "The gap of a halide in r²SCAN+rVV10 is typically 25 to 35% too narrow, by our tests."], "structure": {"cell": {"a": 6.749, "b": 7.41, "c": 9.635, "beta": 109.84}, "sites": [["Cs", "2e", 0.249, 0.25, 0.4362], ["Na", "2e", 0.2875, 0.25, 0.9531], ["Zn", "2e", 0.7039, 0.25, 0.822], ["Br", "2e", 0.8745, 0.25, 0.6396], ["Br", "2e", 0.9473, 0.25, 0.0663], ["Br", "4f", 0.4677, -0.0048, 0.7839]], "relaxed_in": "r²SCAN+rVV10", "before_relaxation": {"source": "a calculated one from the Alexandria database", "space_group": "P2_1/m", "cell": {"a": 7.122, "b": 7.698, "c": 9.722, "beta": 108.2}, "sites": [["Cs", "2e", 0.2488, 0.25, 0.4362], ["Na", "2e", 0.2889, 0.25, 0.9519], ["Zn", "2e", 0.7166, 0.25, 0.8257], ["Br", "2e", 0.8839, 0.25, 0.6417], ["Br", "2e", 0.9537, 0.25, 0.064], ["Br", "4f", 0.4889, 0.0025, 0.7889]]}}, "values": {"formation_energy_eV_per_atom": -1.559, "energy_above_hull_meV_per_atom": 15, "cohesive_energy_eV_per_atom": 2.92, "band_gap_eV": 4.28, "gap_is_direct": true, "least_direct_gap_eV": 4.28, "density_g_per_cm3": 3.96, "volume_Å3_per_atom": 32.38, "magnetic_order": "none", "dimensions_of_bonding": 3, "is_polar": false, "nearest_neighbours_Å": {"Zn–Br": 2.37, "Na–Br": 2.86, "Cs–Br": 3.45}, "neighbours": {"Cs": "9 Br at 3.45 to 4.01 Å and 1 Zn at 3.94 Å", "Na": "6 Br at 2.86 to 3.34 Å [NaBr₆ trigonal prism; 2 more Br at 4.01 Å]", "Zn": "4 Br (1 at 2.37, 1 at 2.41 and 2 at 2.42 Å) [ZnBr₄ tetrahedron, angles 103 to 113°]", "Br1": "1 Zn at 2.41 Å, 1 Na at 3.34 Å and 4 Cs (1 at 3.69, 2 at 3.81 and 1 at 4.01 Å)", "Br2": "1 Zn at 2.37 Å, 1 Na at 2.86 Å and 1 Cs at 3.45 Å", "Br3": "1 Zn at 2.42 Å, 2 Na at 3.01 and 3.10 Å and 2 Cs at 3.69 and 3.77 Å"}, "shortest_distances_of_other_pairs_Å": {"Na–Zn": 3.45}, "lowest_mixture_of_other_formulas": [{"formula": "Cs2ZnBr4", "space_group": "Pnma", "share_of_atoms": 0.5, "formation_energy_eV_per_atom": -1.683, "structure_is_from": "the Materials Project"}, {"formula": "Na2ZnBr4", "space_group": "Pnma", "share_of_atoms": 0.5, "formation_energy_eV_per_atom": -1.464, "structure_is_from": "the Materials Project"}], "energy_above_that_mixture_meV_per_atom": 15}, "notes_on_the_results": {"notes": ["Through its 6 Br, Na shares edges with 2 Na and 2 Zn, and corners with 2 Zn. Through its 4 Br, Zn shares edges with 2 Na, and corners with 2 Na. That count leaves out Cs.", "No moments survive from a start with parallel spins.", "The band gap is direct, at Γ."], "on_the_method": {"known_error": "On compounds with a large volume per atom in our tests, it missed measured formation enthalpies by 0.06 eV per atom and volumes by 1.7% on average. Its competing phases and elements may have used any of our builds. Put on one zero, their energies agreed within 0.13 meV per atom in nine of ten, but about one magnetic run in fifty ended in another state."}}, "run_times": {"relaxation_and_ground_state": ["The learned potential PET-MAD, first guess at the structure, which DFT may not use (14 atoms): 20 s on 4 vCPUs (AMD EPYC).", "r²SCAN+rVV10 single point (14 atoms, 24 k-points, spin-polarised): 25 s on 4 vCPUs (Intel Xeon).", "r²SCAN+rVV10 single point (14 atoms, 90 k-points): 11 s on 16 vCPUs (Intel Xeon).", "r²SCAN+rVV10 relaxation (14 atoms, 24 k-points, 6 steps): 12 s on 16 vCPUs (Intel Xeon).", "r²SCAN+rVV10 single point with band energies (14 atoms, 24 k-points, bands at 73 k-points): 21 s on 16 vCPUs (Intel Xeon).", "r²SCAN+rVV10 single point with band energies (14 atoms, 24 k-points, bands at 5 k-points): 18 s on 4 vCPUs (Intel Xeon).", "Together these used 16 vCPU-minutes."]}}